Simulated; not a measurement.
{"formula": "Tl2SrF8", "space_group": "C2/m", "property": "electric field gradients and quadrupole couplings", "method": {"name": "r²SCAN", "program": "dft", "known_error": "In our tests on 74 crystals, 83 quadrupole couplings of various elements lay typically 10% from the measured ones, and within 25% four times in five, though small ones can be far off."}, "notes": ["The gradients are for atoms at rest. Vzz is the tensor's principal value of largest size. A coupling is the size of eQVzz/h, for the isotope's tabulated quadrupole moment Q (Stone, IAEA, INDC(NDS)-0833, 2021). A site's number counts its element's sites in the structure's order.", "Spin–orbit coupling is left out, which can move the gradients at and beside Tl. In our tests it moved some heavy elements' by next to nothing, and Bi's in Bi₂Se₃ by over half.", "We haven't compared a gradient at Tl with measurement, so the known error doesn't cover it.", "The remaining notes are on the crystal's structure and ground state.", "The gap of a halide in r²SCAN is typically 25 to 35% too narrow, by our tests."], "caution": "Some of these results are doubtful; see the notes after them.", "structure": {"cell": {"a": 6.826, "b": 10.209, "c": 4.192, "beta": 101.75}, "sites": [["Tl", "4g", 0, 0.3233, 0], ["Sr", "2c", 0, 0, 0.5], ["F", "4h", 0, 0.2469, 0.5], ["F", "4i", 0.3801, 0, 0.7007], ["F", "8j", 0.188, 0.1333, 0.0714]], "relaxed_in": "r²SCAN", "starting_structure": "a calculated one, made by putting other elements into a structure from the Materials Project or the Crystallography Open Database and relaxing it with the learned potential PET-OMat"}, "values": {"sites": {"Tl": {"Vzz_1e21_V_per_m2": 7.49, "asymmetry": 0.11}, "Sr": {"Vzz_1e21_V_per_m2": 4.21, "asymmetry": 0.33, "Vzz_axis": "at 90° to its shortest bond (to F)", "isotope": "87Sr", "quadrupole_coupling_size_MHz": 31.0, "highest_NQR_line_MHz": 5.13}, "F1": {"Vzz_1e21_V_per_m2": 10.3, "asymmetry": 0.54}, "F2": {"Vzz_1e21_V_per_m2": -9.68, "asymmetry": 0.59}, "F3": {"Vzz_1e21_V_per_m2": -6.26, "asymmetry": 0.91}}}, "ground_state": {"method": "r²SCAN", "program": "dft", "energy_above_hull_meV_per_atom": 0, "magnetic_order": "none"}, "notes_on_the_results": {"notes": ["Where the asymmetry is near 1, Vzz's sign and axis say little."]}, "run_times": {"this_property": ["r²SCAN single point with electric field gradients (11 atoms, 288 k-points): 29 s on 4 vCPUs (Intel Xeon)."]}}